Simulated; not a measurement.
{"material": "amorphous Mg₀.₇Zr₀.₃O₁.₃ on GaN", "family": "amorphous insulators on GaN and silicon carbide", "design": {"channel": "GaN", "host": "Mg", "guest": "Zr", "share": 0.3, "nitrogen": 0}, "what": "one cell of amorphous Mg₀.₇Zr₀.₃O₁.₃", "formula": "Mg35Zr15O65", "method": "Quenched from the melt with the learned potential PET-MAD, which also gave the vibrations, and relaxed with its cell in r²SCAN (our DFT code). The gap with vibrations is from one snapshot, so its difference from the gap at rest is noisy. A gap is at Γ. It passes over one filled level for every 20 anions, and up to as many empty ones that are spread over fewer than ten atoms. The optical permittivity is from r²SCAN in VASP.", "check_against_measurements": {"summary": "Barriers for holes were compared with 18 photoemission values from three groups, mostly of simple oxides on GaN. A change of insulator within one group's values was 0.63 eV off, against 1.03 eV for predicting no change, but among the metal oxides alone it was hardly better than predicting no change. Barriers for electrons failed the same check (1.6 eV off, no better than no change), and oxynitrides, the interface's own dipole and the other properties are unchecked.", "properties": {"barrier for holes": {"bar": "missed, with an error in a change of 0.63 eV, where 0.5 was allowed and predicting no change gives 1.03", "least_change_taken_as_resolved": "0.65 eV"}}, "failed": {"barrier for electrons": "an error in a change of 1.63 eV, against a bar of 0.50 and 1.60 for predicting no change"}}, "known_limit": "Against 12 measured cases on GaN and SiC, ten of this method's conduction edges were within about 0.8 eV, as often high as low. MgO's was about 3 eV too low, and that of an oxide of Al and Ti 1.5 eV too high. So a change in the barrier for electrons between insulators was no better than predicting none.", "caveats": ["By our own rule, a cell is partly crystallised if its cations' strongest Bragg peak is over half a perfect crystal's. Glassy ones have 0.15 to 0.4 of it, and some lie between.", "The hybrid's gaps of these glasses can miss those of real films by about 2 eV either way. Silica's is 9.9 eV against a measured 8.9 (Afanas'ev and Stesmans, 2000), and MgO's barriers on GaN are 2.3 eV for holes and 0.1 for electrons, against a measured 1.2 and 2.8 (Supardan and colleagues, 2019)."], "quench_ps": 14.1, "partly_crystallised": false, "density_g_cm3": 3.917, "optical_permittivity_zz": 3.499, "gap_ev": {"r2scan": 4.196, "hse06": 5.181, "dielectric_dependent_pbe0": 6.25, "dielectric_dependent_pbe0_with_vibrations": 6.042}, "cations": {"Mg": {"anions_around": 4.743, "median_bond_angstrom": 2.034}, "Zr": {"anions_around": 6.333, "median_bond_angstrom": 2.111}}, "largest_force_left_ev_angstrom": 0.023, "structure_from_learned_potential": {"lattice_angstrom": [[11.133, 0.0, 0.0], [0.0, 11.133, 0.0], [0.0, 0.0, 11.133]], "sites_fractional": [["O", 0.7406, 0.2023, 0.4818], ["O", 0.754, 0.2277, 0.9907], ["O", 0.0773, 0.4816, 0.9418], ["O", 0.426, 0.438, 0.3702], ["Mg", 0.0227, 0.4016, 0.2838], ["O", 0.1181, 0.3835, 0.4407], ["O", 0.4577, 0.7877, 0.0625], ["Mg", 0.3815, 0.3449, 0.6568], ["Mg", 0.1914, 0.2306, 0.4191], ["Mg", 0.7582, 0.8201, 0.8777], ["O", 0.1295, 0.1747, 0.034], ["Mg", 0.3338, 0.738, 0.9403], ["Mg", 0.023, 0.7119, 0.6246], ["Zr", 0.5389, 0.9058, 0.436], ["Mg", 0.7379, 0.0571, 0.0438], ["O", 0.1832, 0.3646, 0.1972], ["Mg", 0.0877, 0.7631, 0.1714], ["Zr", 0.9451, 0.5944, 0.8633], ["Mg", 0.7635, 0.6039, 0.5854], ["Mg", 0.7516, 0.3815, 0.4595], ["O", 0.3446, 0.6513, 0.3791], ["O", 0.7407, 0.704, 0.0104], ["O", 0.6482, 0.3572, 0.2965], ["O", 0.8478, 0.053, 0.6769], ["Mg", 0.8071, 0.8399, 0.3818], ["Mg", 0.2438, 0.9483, 0.2339], ["O", 0.8927, 0.4772, 0.3866], ["O", 0.1657, 0.093, 0.3084], ["O", 0.5956, 0.96, 0.0577], ["O", 0.9964, 0.7079, 0.0066], ["O", 0.4744, 0.8101, 0.8335], ["Mg", 0.2448, 0.506, 0.4305], ["O", 0.6672, 0.554, 0.4462], ["Zr", 0.4019, 0.693, 0.2052], ["Zr", 0.459, 0.953, 0.9311], ["O", 0.1367, 0.8356, 0.3335], ["Mg", 0.1232, 0.3121, 0.9033], ["Mg", 0.9745, 0.6406, 0.3746], ["O", 0.5588, 0.0736, 0.8297], ["O", 0.1107, 0.6266, 0.4901], ["O", 0.418, 0.2309, 0.2445], ["O", 0.9102, 0.0044, 0.3856], ["O", 0.8196, 0.4322, 0.6198], ["O", 0.4119, 0.8979, 0.2881], ["Mg", 0.8511, 0.3362, 0.7706], ["Zr", 0.6634, 0.0598, 0.6721], ["O", 0.8707, 0.7283, 0.5195], ["Zr", 0.5865, 0.2502, 0.9066], ["O", 0.2832, 0.355, 0.9843], ["O", 0.2782, 0.9013, 0.8983], ["Zr", 0.1816, 0.915, 0.7294], ["Zr", 0.7681, 0.303, 0.1605], ["Mg", 0.6968, 0.5334, 0.9994], ["Zr", 0.2893, 0.2336, 0.1107], ["O", 0.5434, 0.3744, 0.5585], ["Zr", 0.1907, 0.5167, 0.0858], ["O", 0.8921, 0.7421, 0.7715], ["O", 0.0776, 0.9384, 0.1149], ["O", 0.6049, 0.5937, 0.6707], ["O", 0.8537, 0.7152, 0.2681], ["Mg", 0.6345, 0.7899, 0.1319], ["Mg", 0.9243, 0.0802, 0.8313], ["O", 0.6566, 0.8879, 0.2893], ["Mg", 0.2368, 0.7583, 0.4659], ["O", 0.6931, 0.13, 0.1976], ["O", 0.1881, 0.7293, 0.7149], ["O", 0.6885, 0.8806, 0.7301], ["O", 0.3759, 0.5239, 0.1244], ["O", 0.2147, 0.3559, 0.7372], ["O", 0.2513, 0.9253, 0.5375], ["O", 0.9951, 0.24, 0.7976], ["Zr", 0.5049, 0.0608, 0.1925], ["O", 0.6952, 0.2463, 0.7498], ["Mg", 0.729, 0.0709, 0.3616], ["Mg", 0.559, 0.7629, 0.6949], ["Mg", 0.4215, 0.4569, 0.9483], ["Mg", 0.9827, 0.8777, 0.9757], ["O", 0.3083, 0.5765, 0.8863], ["O", 0.5069, 0.0122, 0.5889], ["Mg", 0.1797, 0.0131, 0.9868], ["Mg", 0.514, 0.4463, 0.2046], ["O", 0.4755, 0.1717, 0.0281], ["Mg", 0.7383, 0.569, 0.2914], ["O", 0.8387, 0.9659, 0.9443], ["Mg", 0.8865, 0.6372, 0.1205], ["O", 0.5777, 0.4073, 0.0296], ["O", 0.2514, 0.0846, 0.7265], ["O", 0.5402, 0.0894, 0.3718], ["Mg", 0.3468, 0.0671, 0.584], ["Zr", 0.0808, 0.9757, 0.4449], ["O", 0.0723, 0.1453, 0.5317], ["Mg", 0.845, 0.8735, 0.6357], ["O", 0.5752, 0.6283, 0.219], ["O", 0.9295, 0.2548, 0.2167], ["Zr", 0.4975, 0.5671, 0.4975], ["O", 0.3367, 0.5168, 0.5989], ["O", 0.4997, 0.755, 0.5273], ["Zr", 0.5034, 0.2728, 0.4116], ["O", 0.239, 0.704, 0.1058], ["Mg", 0.0367, 0.114, 0.1807], ["O", 0.8054, 0.4833, 0.8674], ["O", 0.7988, 0.4857, 0.1379], ["O", 0.3469, 0.2282, 0.5135], ["Mg", 0.9924, 0.4614, 0.5415], ["Mg", 0.6349, 0.4193, 0.7002], ["Mg", 0.8939, 0.1346, 0.5294], ["O", 0.03, 0.5429, 0.7064], ["O", 0.3279, 0.0327, 0.1022], ["O", 0.0311, 0.8928, 0.6055], ["Zr", 0.2182, 0.5429, 0.7357], ["O", 0.0577, 0.5765, 0.2098], ["O", 0.4894, 0.3692, 0.8045], ["O", 0.7123, 0.9437, 0.5045], ["O", 0.0618, 0.9728, 0.8516], ["Mg", 0.1311, 0.2078, 0.6854]]}, "structure_after_r2scan": {"lattice_angstrom": [[11.167, 0.036, -0.097], [0.036, 10.998, -0.105], [-0.097, -0.105, 11.25]], "sites_fractional": [["O", 0.7395, 0.2042, 0.4789], ["O", 0.7492, 0.2259, 0.9945], ["O", 0.0702, 0.4771, 0.9506], ["O", 0.4284, 0.4388, 0.368], ["Mg", 0.0243, 0.4009, 0.2811], ["O", 0.1197, 0.3845, 0.4356], ["O", 0.4555, 0.7901, 0.0703], ["Mg", 0.3818, 0.3456, 0.653], ["Mg", 0.1883, 0.2286, 0.4209], ["Mg", 0.7534, 0.8195, 0.8797], ["O", 0.1338, 0.1732, 0.0328], ["Mg", 0.3382, 0.7395, 0.9456], ["Mg", 0.0252, 0.7129, 0.6248], ["Zr", 0.5359, 0.9074, 0.4385], ["Mg", 0.7393, 0.0554, 0.0468], ["O", 0.1874, 0.3646, 0.1967], ["Mg", 0.0858, 0.7629, 0.1717], ["Zr", 0.9457, 0.5921, 0.8649], ["Mg", 0.7645, 0.6032, 0.5883], ["Mg", 0.7556, 0.3824, 0.4582], ["O", 0.343, 0.653, 0.3798], ["O", 0.7378, 0.7028, 0.0115], ["O", 0.6508, 0.3607, 0.2961], ["O", 0.8473, 0.0555, 0.6783], ["Mg", 0.8021, 0.8366, 0.3873], ["Mg", 0.2419, 0.9474, 0.237], ["O", 0.8932, 0.4758, 0.383], ["O", 0.1598, 0.0903, 0.3113], ["O", 0.5992, 0.9575, 0.0589], ["O", 0.9931, 0.7056, 0.0107], ["O", 0.4888, 0.8065, 0.8438], ["Mg", 0.2468, 0.5046, 0.4247], ["O", 0.6686, 0.5557, 0.4481], ["Zr", 0.4008, 0.6946, 0.2085], ["Zr", 0.4633, 0.9566, 0.9327], ["O", 0.1321, 0.8333, 0.3347], ["Mg", 0.1239, 0.3114, 0.9032], ["Mg", 0.974, 0.6409, 0.3728], ["O", 0.5627, 0.0699, 0.8289], ["O", 0.1087, 0.6242, 0.4908], ["O", 0.4278, 0.2331, 0.2372], ["O", 0.9042, 0.9994, 0.392], ["O", 0.8293, 0.4313, 0.6164], ["O", 0.4088, 0.896, 0.292], ["Mg", 0.8512, 0.3346, 0.7645], ["Zr", 0.6627, 0.0577, 0.6733], ["O", 0.8707, 0.7273, 0.5236], ["Zr", 0.5847, 0.2492, 0.9054], ["O", 0.2816, 0.3554, 0.9818], ["O", 0.2853, 0.9037, 0.8935], ["Zr", 0.1822, 0.9202, 0.7266], ["Zr", 0.7684, 0.301, 0.1634], ["Mg", 0.6966, 0.5296, 0.9967], ["Zr", 0.2946, 0.234, 0.1067], ["O", 0.5438, 0.3746, 0.5586], ["Zr", 0.1889, 0.516, 0.0883], ["O", 0.8967, 0.7463, 0.779], ["O", 0.079, 0.9371, 0.1125], ["O", 0.6075, 0.594, 0.6711], ["O", 0.8475, 0.7136, 0.2702], ["Mg", 0.6335, 0.7867, 0.1344], ["Mg", 0.9261, 0.0796, 0.8326], ["O", 0.6517, 0.8913, 0.2907], ["Mg", 0.2352, 0.7571, 0.4717], ["O", 0.6921, 0.1286, 0.1999], ["O", 0.2008, 0.7354, 0.6982], ["O", 0.691, 0.8789, 0.7286], ["O", 0.3745, 0.5234, 0.1236], ["O", 0.215, 0.3606, 0.7307], ["O", 0.248, 0.9303, 0.5348], ["O", 0.9963, 0.2399, 0.7972], ["Zr", 0.5055, 0.0549, 0.1949], ["O", 0.6934, 0.2478, 0.7512], ["Mg", 0.7271, 0.068, 0.3619], ["Mg", 0.5587, 0.7636, 0.6967], ["Mg", 0.4172, 0.4576, 0.9467], ["Mg", 0.9829, 0.8744, 0.9701], ["O", 0.3053, 0.5801, 0.8828], ["O", 0.5042, 0.0171, 0.589], ["Mg", 0.1829, 0.0077, 0.9891], ["Mg", 0.5127, 0.4439, 0.2028], ["O", 0.47, 0.1653, 0.0178], ["Mg", 0.736, 0.564, 0.2925], ["O", 0.8396, 0.967, 0.9441], ["Mg", 0.883, 0.6363, 0.1222], ["O", 0.5738, 0.4073, 0.0273], ["O", 0.2508, 0.0901, 0.7234], ["O", 0.5382, 0.0897, 0.3727], ["Mg", 0.3442, 0.0713, 0.5824], ["Zr", 0.0773, 0.9751, 0.4446], ["O", 0.068, 0.1491, 0.5308], ["Mg", 0.8475, 0.873, 0.6403], ["O", 0.5731, 0.6278, 0.2227], ["O", 0.9319, 0.2521, 0.2132], ["Zr", 0.4986, 0.568, 0.4968], ["O", 0.3402, 0.518, 0.5944], ["O", 0.4987, 0.7572, 0.5299], ["Zr", 0.5055, 0.2738, 0.4102], ["O", 0.2376, 0.7059, 0.1084], ["Mg", 0.0422, 0.1147, 0.1753], ["O", 0.8036, 0.483, 0.8628], ["O", 0.7968, 0.4832, 0.1359], ["O", 0.3475, 0.2298, 0.508], ["Mg", 0.9967, 0.4636, 0.537], ["Mg", 0.631, 0.4196, 0.7035], ["Mg", 0.8904, 0.1342, 0.5318], ["O", 0.036, 0.549, 0.7104], ["O", 0.3282, 0.0324, 0.1094], ["O", 0.0308, 0.8955, 0.6069], ["Zr", 0.2234, 0.5483, 0.7279], ["O", 0.0567, 0.5773, 0.2116], ["O", 0.4865, 0.3692, 0.8033], ["O", 0.7077, 0.9426, 0.5074], ["O", 0.0645, 0.9708, 0.8526], ["Mg", 0.1284, 0.2125, 0.6833]]}, "run_times": ["r²SCAN and HSE06 on the channel's crystal in our DFT code (4 atoms): 11 s on 16 vCPUs (Intel Xeon).", "melt, quench and vibrations of the glass with PET-MAD, 6 runs (115 atoms): 1,404 to 2,401 s each on 4 vCPUs (AMD EPYC, Intel Xeon).", "r²SCAN relaxation of the glass in our DFT code, 6 runs (115 atoms): 132 to 711 s each on 16 vCPUs (AMD EPYC, Intel Xeon).", "levels of the glass in our DFT code, once with HSE06 and twice with dielectric-dependent PBE0, 6 runs (115 atoms): 248 to 459 s each on 16 vCPUs (AMD EPYC, Intel Xeon).", "melt and quench of the insulator on the channel with PET-MAD, 10 runs (299 atoms): 1,147 to 2,845 s each on 16 vCPUs (AMD EPYC).", "r²SCAN relaxation of the stack in our DFT code, 10 runs (389 atoms): 342 to 2,267 s each on 16 vCPUs (AMD EPYC, Intel Xeon)."]}